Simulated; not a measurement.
{"formula": "Ba3Pd4Ga4", "space_group": "I-43m", "property": "electric field gradients and quadrupole couplings", "method": {"name": "r²SCAN", "program": "our DFT code", "known_error": "In our tests on 74 crystals, 83 quadrupole couplings of various elements lay typically 10% from the measured ones, and within 25% four times in five, though small ones can be far off."}, "notes": ["The gradients are for atoms at rest. Vzz is the tensor's principal value of largest size. A coupling is the size of eQVzz/h, for the isotope's tabulated quadrupole moment Q (Stone, IAEA, INDC(NDS)-0833, 2021).", "The gradient at Pd is what is left of large parts that cancel. In our repeats of gradients over 0.3 × 10²¹ V/m² that passed our other checks, our DFT code's and VASP's sizes differed by over a quarter at 3 of 36 sites of Pd and 12 of 55 of Pt."], "caution": "Some of these results are doubtful; see the notes after them.", "values": {"sites": {"Ba": {"Vzz_1e21_V_per_m2": -22.5, "asymmetry": 0.0, "isotope": "137Ba", "quadrupole_coupling_size_MHz": 128, "highest_NQR_line_MHz": 64.1}, "Pd": {"Vzz_1e21_V_per_m2": -2.65, "asymmetry": 0.0, "isotope": "105Pd", "quadrupole_coupling_size_MHz": 42.2, "highest_NQR_line_MHz": 12.7}, "Ga": {"Vzz_1e21_V_per_m2": -9.0, "asymmetry": 0.0, "Vzz_axis": "along ⟨111⟩ (towards a neighbouring Pd)", "isotope": "69Ga", "quadrupole_coupling_size_MHz": 37.2, "highest_NQR_line_MHz": 18.6}}}, "structure": {"cell": {"a": 8.038}, "sites": [["Ba", "6b", 0, 0.5, 0.5], ["Pd", "8c", 0.1308, 0.1308, 0.1308], ["Ga", "8c", 0.3116, 0.3116, 0.3116]], "relaxed_in": "r²SCAN", "starting_structure": "a calculated one from the Alexandria database"}, "ground_state": {"method": "r²SCAN", "program": "our DFT code", "energy_above_hull_meV_per_atom": 60, "magnetic_order": "none"}, "notes_on_the_results": {"notes": ["Among the atoms of Ga, Vzz lies along 4 different directions.", "By Löwdin's projections, Ga's p orbital along the axis of Vzz holds 0.81 electrons, and the two across it 0.64 each on average. These counts move charge from anions to cations, so they compare only between sites with like neighbours, and to about 0.03 electron. In our tests an imbalance of under 0.2 electron followed the gradient poorly.", "At Ba and Pd, a coarser mesh of k-points may change the gradient by up to a quarter, or by 0.04 × 10²¹ V/m² where it is small."]}, "run_times": {"this_property": ["Our DFT code, r²SCAN single point with electric field gradients, 2 runs (11 atoms): 18 s (7×7×7 k-mesh) and 27 s (9×9×9 k-mesh) on 4 vCPUs (AMD EPYC).", "Our DFT code, r²SCAN single point (11 atoms, 7×7×7 k-mesh): 23 s on 4 vCPUs (AMD EPYC).", "Together these used 4.5 vCPU-minutes."]}}